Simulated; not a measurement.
{"formula": "Zr2MnGa8", "space_group": "P4/mmm", "property": "orbital make-up of the electronic states", "method": {"name": "r²SCAN, with Löwdin's projections of the states", "program": "our DFT code", "known_error": "In our tests on 61 crystals, our DFT code and VASP agreed within 0.05 eV on a centre and 1 point on a share nine times in ten, but another choice of orbitals often changes a share by 10 to 60% of itself, and typically moves a centre by 0.1 eV, or by 0.3 for an early metal's d and 0.7 for a metal's p."}, "notes": ["Our DFT code projects the states on free atoms' orbitals, made orthogonal by Löwdin's method, and our own script averages over energy, so counts and shares are approximate.", "A shell's centre is the mean energy of the middle 80% of its filled states, over all its element's atoms, and its marks are the means around their 10% and 90% points. Its count includes its share of the bonds, so a formally empty shell has one too.", "Energies are from the Fermi level, and states are counted down to −12 eV, or −17 for Zr 4d, Ga 4s and Ga 4p. A shell may have gaps between its marks, so its centre is a mean and needn't be a level. Weight in a distant band can pull a mark far out, and the centre too.", "Densities of states are of both spins, and are converged to about 5%, except beside narrow peaks and in dips. Those at the Fermi level are averaged over about 0.1 eV, so beside a steep edge they take in its tail.", "The rest of the states lies in shells that aren't named, such as most elements' outer s, or in no orbital, as between the atoms. Most metals' empty p shells aren't projected on, so their neighbours' counts and shares take in part of that weight.", "The remaining notes are on the crystal's structure and ground state.", "r²SCAN can give a metal moments that are too large, or that the real one lacks, and can choose the wrong order."], "structure": {"cell": {"a": 4.101, "c": 10.958}, "sites": [["Zr", "2g", 0, 0, 0.3162], ["Mn", "1a", 0, 0, 0], ["Ga", "2e", 0, 0.5, 0.5], ["Ga", "2h", 0.5, 0.5, 0.3101], ["Ga", "4i", 0, 0.5, 0.1246]], "relaxed_in": "r²SCAN", "starting_structure": "a calculated one, made by putting other elements into a structure from the Materials Project or the Crystallography Open Database and relaxing it with the learned potential PET-OMat"}, "values": {"filled_shells": {"Zr 4d": {"electrons_per_atom": 3.3, "centre_eV": -2.88, "lower_mark_eV": -6.8, "upper_mark_eV": -0.7}, "Mn 3d": {"electrons_per_atom": 6.0, "centre_eV": -2.27, "lower_mark_eV": -4.2, "upper_mark_eV": -0.7}, "Ga 4s": {"electrons_per_atom": 1.1, "centre_eV": -6.86, "lower_mark_eV": -10.2, "upper_mark_eV": -2.7}, "Ga 4p": {"electrons_per_atom": 2.0, "centre_eV": -4.06, "lower_mark_eV": -8.8, "upper_mark_eV": -1.1}}, "states_at_the_fermi_level_per_eV_per_atom": 0.33, "mean_states_per_eV_per_atom_in_ranges_from_the_fermi_level": {"−1.5 to 0 eV": 0.38, "−0.3 to 0 eV": 0.29, "0 to 0.3 eV": 0.39, "0 to 1.5 eV": 0.47}, "shares_at_the_fermi_level_percent": {"Ga 4p": 37, "Zr 4d": 26, "Mn 3d": 17, "Ga 4s": 16, "the rest": 4}, "states_at_the_fermi_level_per_eV_per_atom_of_its_element": {"Zr 4d": 0.48, "Mn 3d": 0.62, "Ga 4s": 0.071, "Ga 4p": 0.17}}, "ground_state": {"method": "r²SCAN", "program": "our DFT code", "energy_above_hull_meV_per_atom": 35, "magnetic_order": "antiferromagnetic"}, "notes_on_the_results": {"notes": ["Within 1.5 eV of the Fermi level the density of states, per eV and atom and averaged over about 0.1 eV, is highest (0.73) at the upper end of that range. Within 1.5 eV of the Fermi level it is lowest (0.29) at −0.10 eV.", "The remaining notes are on the crystal's structure and ground state.", "Against the structure on which the magnetic orders were first compared, the lowest one's relaxation shifts atoms by up to 0.04 Å."]}, "run_times": {"this_property": ["Our DFT code, r²SCAN single point with density of states (22 atoms, 7×7×7 k-mesh, 12×12×12 k-mesh for the density of states, spin-polarised): 3.2 min on 16 vCPUs (AMD EPYC)."]}}